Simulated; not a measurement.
{"formula": "TiRhBi", "space_group": "F-43m", "property": "refractive index and optical absorption", "method": {"name": "r²SCAN by independent particles, moved to HSE06's gap, without excitons, local fields, phonons or spin–orbit coupling", "program": "dft", "known_error": "In our tests on 54 crystals with direct gaps over 1.2 eV, it missed the refractive index measured below the gap by 3% on average, while Abbe numbers were about a quarter too high, and absorption near the edge was often only half the measured."}, "notes": ["If p, d or f levels of Bi form a band edge, spin–orbit coupling mixes them, which can brighten a weak or forbidden transition, though not one that parity forbids.", "The onsets share the error of HSE06's gap. In our tests on 13 compounds of Ru, Rh or Os without moments, to which it gave under 2.3 eV, HSE06's gap was always wider than the measured one, by 0.35 eV on average.", "Coordinates of k are in the reciprocal axes of the conventional cell."], "caution": "Some of these results are doubtful; see the notes after them.", "structure": {"cell": {"a": 6.231}, "sites": [["Ti", "4a", 0, 0, 0], ["Rh", "4c", 0.25, 0.25, 0.25], ["Bi", "4b", 0.5, 0.5, 0.5]], "relaxed_in": "r²SCAN", "starting_structure": "a calculated one from the Open Quantum Materials Database"}, "values": {"refractive_index_at_long_wavelengths": 4.26, "electronic_permittivity": 18.1, "refractive_index_at_589_nm": 7.21, "abbe_number": null, "onset_of_direct_absorption_at_1_per_μm_eV": 2.06, "onset_above_band_gap_eV": 0.78, "onset_of_direct_absorption_at_10_per_μm_eV": 2.1, "direct_absorption_at_589_nm_per_μm": 11, "efficiency_of_an_ideal_solar_cell_0.5_μm_thick_by_direct_absorption_percent": 11.7}, "ground_state": {"method": "r²SCAN", "program": "dft", "energy_above_hull_meV_per_atom": 0, "magnetic_order": "none"}, "notes_on_the_results": {"notes": ["Every transition is moved up by 0.38 eV, which makes the least direct gap 2.06 eV, as in HSE06. The band gap in HSE06 is 1.28 eV, and without phonons nothing is absorbed between the two.", "The transition across r²SCAN's least direct gap, at a point near k = (0.23, 0.23, 0), is weak: its Kane energy 2|p|²/m is 0.10 eV, as a mean over polarisations. The first transition at that point whose mean Kane energy is 1 eV or more lies 0.68 eV higher. But absorption is strong just above that gap, so the transition across the least direct gap doesn't describe the edge.", "Up to 9 eV, the mean ε₂, smoothed, has 5 peaks, of which the lowest in energy and the most prominent are 44 at 2.4 eV, 25 at 3.9 eV, 13 at 5.8 eV and 8.1 at 7.4 eV.", "Light of 589 nm lies above the direct gap, so the index there is the real part of a complex one, which we haven't tested and which can change fast with the wavelength. The index doesn't rise from 656 nm to 486, where it is 5.69 and 5.41, so it has no Abbe number.", "Sunlight (AM1.5G) offers 36.5 mA/cm² above the band gap of 1.28 eV, of which a film 500 nm thick on a mirror, with no reflection at its front, absorbs 13.3 by direct transitions. With only the radiative loss of a perfect absorber with that gap, a film's efficiency would be 11.7%. With so indirect a gap a real film also absorbs with a phonon's help, as silicon does, and could be far more efficient.", "Spin–orbit coupling, which is left out, narrows the band gap by 0.06 eV, but hardly changes the least direct one.", "The remaining notes are on the crystal's structure and ground state.", "Spin–orbit coupling narrows the gap in r²SCAN little, if at all. In our tests on such compounds of Pb, Bi or Po, that gap was typically 20 to 30% narrower than HSE06's, which may itself be too wide."]}, "run_times": {"this_property": ["HSE06 single point with band energies (3 atoms, 6×6×6 k-mesh, bands at 3 k-points): 12 s on 16 vCPUs (AMD EPYC).", "r²SCAN single point with independent-particle optics, 2 runs (3 atoms, 8×8×8 k-mesh): 6 s (1 k-point for the optics, 16 empty bands) and 14 s (23 empty bands) on 4 vCPUs (AMD EPYC).", "Together these used 4.5 vCPU-minutes."]}}